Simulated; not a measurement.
{"formula": "NiAgZn4", "space_group": "C2/m", "property": "orbital make-up of the electronic states", "method": {"name": "r²SCAN, with Löwdin's projections of the states", "program": "our DFT code", "known_error": "In our tests on 61 crystals, our DFT code and VASP agreed within 0.05 eV on a centre and 1 point on a share nine times in ten, but another choice of orbitals often changes a share by 10 to 60% of itself, and typically moves a centre by 0.1 eV, or by 0.3 for an early metal's d and 0.7 for a metal's p."}, "notes": ["Our DFT code projects the states on free atoms' orbitals, made orthogonal by Löwdin's method, and our own script averages over energy, so counts and shares are approximate.", "A shell's centre is the mean energy of the middle 80% of its filled states, over all its element's atoms, and its marks are the means around their 10% and 90% points. Its count includes its share of the bonds, so a formally empty shell has one too.", "In our tests against measurement (in arXiv:1505.05245 and arXiv:2007.11150), r²SCAN put the d states of Zn and Cd 1.6 to 3.2 eV too high.", "Energies are from the Fermi level, and states are counted down to −12 eV, or −17 for Zn 3d. A shell may have gaps between its marks, so its centre is a mean and needn't be a level. Weight in a distant band can pull a mark far out, and the centre too.", "Densities of states are of both spins, and are converged to about 5%, except beside narrow peaks and in dips. Those at the Fermi level are averaged over about 0.1 eV, so beside a steep edge they take in its tail."], "caution": "Some of these results are doubtful; see the notes after them.", "structure": {"cell": {"a": 9.338, "b": 2.934, "c": 6.384, "beta": 110.1}, "sites": [["Ni", "2a", 0, 0, 0], ["Ag", "2c", 0, 0, 0.5], ["Zn", "4i", 0.3298, 0, 0.6926], ["Zn", "4i", 0.3449, 0, 0.1455]], "relaxed_in": "r²SCAN", "starting_structure": "a calculated one from the Alexandria database"}, "values": {"filled_shells": {"Ni 3d": {"electrons_per_atom": 9.1, "centre_eV": -1.71, "lower_mark_eV": -3.0, "upper_mark_eV": -0.8}, "Ag 4d": {"electrons_per_atom": 9.9, "centre_eV": -5.58, "lower_mark_eV": -7.1, "upper_mark_eV": -4.4}, "Zn 3d": {"electrons_per_atom": 10.0, "centre_eV": -7.78, "lower_mark_eV": -8.4, "upper_mark_eV": -7.1}}, "states_at_the_fermi_level_per_eV_per_atom": 0.28, "mean_states_per_eV_per_atom_in_ranges_from_the_fermi_level": {"−1.5 to 0 eV": 0.59, "−0.3 to 0 eV": 0.34, "0 to 0.3 eV": 0.25, "0 to 1.5 eV": 0.23}, "shares_at_the_fermi_level_percent": {"Ni 3d": 32, "Ag 4d": 2, "Zn 3d": 1, "the rest": 65}, "states_at_the_fermi_level_per_eV_per_atom_of_its_element": {"Ni 3d": 0.54, "Ag 4d": 0.029, "Zn 3d": 0.006}}, "ground_state": {"method": "r²SCAN", "program": "our DFT code", "energy_above_hull_meV_per_atom": 67, "magnetic_order": "none"}, "notes_on_the_results": {"notes": ["Within 1.5 eV of the Fermi level the density of states, per eV and atom and averaged over about 0.1 eV, is highest (1.21) at −1.30 eV. It stays above half of that from −2.38 to −1.07 eV, which reaches beyond those 1.5 eV. Within 1.5 eV of the Fermi level it is lowest (0.20) at +0.95 eV.", "The rest of the states lies in shells that aren't named, such as most elements' outer s, or in no orbital, as between the atoms. At the Fermi level it is so large that the named shells are a poor description. Most metals' empty p shells aren't projected on, so their neighbours' counts and shares take in part of that weight."]}, "run_times": {"this_property": ["Our DFT code, r²SCAN single point with density of states (6 atoms, 1,014 k-points, 5,819-point k-mesh for the density of states): 30 s on 16 vCPUs (AMD EPYC)."]}}